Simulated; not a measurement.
{"formula": "Ge2TeSe", "space_group": "R-3m", "property": "refractive index and optical absorption", "method": {"name": "r²SCAN by independent particles, moved to HSE06's gap, without excitons, local fields, phonons or spin–orbit coupling", "program": "dft", "known_error": "In our tests on 54 crystals with direct gaps over 1.2 eV, it missed the refractive index measured below the gap by 3% on average, while Abbe numbers were about a quarter too high, and absorption near the edge was often only half the measured."}, "notes": ["The remaining notes are on the crystal's structure and ground state.", "The ground state's two gaps alone don't show whether spin–orbit coupling has inverted the bands.", "With spin–orbit coupling a gap in r²SCAN is usually too narrow, unless the bands are inverted, so it needn't be nearer the real one than the gap without."], "caution": "Some of these results are doubtful; see the notes after them.", "structure": {"cell": {"a": 4.108, "c": 20.021}, "sites": [["Ge", "6c", 0, 0, 0.2447], ["Te", "3a", 0, 0, 0], ["Se", "3b", 0, 0, 0.5]], "relaxed_in": "r²SCAN", "starting_structure": "a calculated one from the Materials Project"}, "values": {"refractive_index_at_long_wavelengths": 7.15, "electronic_permittivity": 51.2, "refractive_index_at_589_nm": 4.24, "refractive_index_at_589_nm_by_polarisation": {"across c": 4.23, "along c": 4.27}, "birefringence_at_long_wavelengths": 0.113, "birefringence_at_589_nm": 0.04, "abbe_number": null, "onset_of_direct_absorption_at_1_per_μm_eV": 0.55, "onset_above_band_gap_eV": 0.02, "onset_of_direct_absorption_at_10_per_μm_eV": 0.95, "direct_absorption_at_589_nm_per_μm": 160, "efficiency_of_an_ideal_solar_cell_0.5_μm_thick_by_direct_absorption_percent": 16.1}, "ground_state": {"method": "r²SCAN", "program": "dft", "energy_above_hull_meV_per_atom": 97, "magnetic_order": "none"}, "notes_on_the_results": {"notes": ["Every transition is moved up by 0.23 eV, which makes the least direct gap 0.53 eV, as in HSE06. That is also its band gap.", "The transition across r²SCAN's least direct gap, at Γ, is allowed: its Kane energy 2|p|²/m is 13 eV, as a mean over polarisations (20 across c and 0.00 along c). That is summed over the 2 transitions within about 0.03 eV of the lowest.", "The polarisations' onsets lie close together: their spread, from where one reaches 1 per μm to where all do, is 0.01 eV.", "Up to 8 eV, the mean ε₂, smoothed, has a peak of 112 at 1.9 eV.", "Light of 589 nm lies above the direct gap, so the index there is the real part of a complex one, which we haven't tested and which can change fast with the wavelength. The mean index doesn't rise from 656 nm to 486, where it is 8.27 and 3.21, so it has no Abbe number.", "Sunlight (AM1.5G) offers 65.7 mA/cm² above the band gap of 0.53 eV, of which a film 500 nm thick on a mirror, with no reflection at its front, absorbs 64.6. With only the radiative loss of a perfect absorber with that gap, a film's efficiency would be 16.1%.", "Spin–orbit coupling, which is left out, narrows the least direct gap by 0.10 eV, and may move the onsets by as much.", "The onsets share the error of HSE06's gap. In our tests on 27 semiconductors to which it gave under 1 eV, HSE06 missed the measured gap by 0.2 eV on average.", "The remaining notes are on the crystal's structure and ground state.", "In r²SCAN, a gap as narrow as this crystal's is often half the real one, or less."]}, "run_times": {"this_property": ["HSE06 single point with band energies, 2 runs (4 atoms, 196 k-points, bands at 5 k-points): 37 to 39 s each on 16 vCPUs (AMD EPYC).", "r²SCAN single point with independent-particle optics, 2 runs (4 atoms, 392 k-points): 5 s (1 k-point for the optics, 6 empty bands) and 3.6 min (19 empty bands) on 4 vCPUs (AMD EPYC).", "Together these used 35 vCPU-minutes."]}}